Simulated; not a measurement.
{"layers_of": "N", "formula": "N", "series": "Only the coverage changes.", "face": "PtSi(011)", "about": "Part of a network of reactions for the thermal atomic layer deposition of PtSi on itself. The slab was cut from the crystal at rev-vdW-DF2's lattice (a = 5.657, b = 3.626, c = 5.967 Å), and is 8.2 Å thick, with its lowest 50% of atoms held and Si outermost. In rev-vdW-DF2 it had the lowest surface energy of 37 endings of 9 low-index faces that aren't polar, each in its smallest cell, at chemical potentials midway between those of the film's equilibria with its two neighbouring solids. In rev-vdW-DF2's tests of this slab with Cl, CO and an adatom, a finer k-mesh than the energies' moved an energy of adsorption by up to 0.02 eV (1.4%), and more held layers by 0.11 eV (9.7%), where the percentages are of those energies' mean size.", "method": "Plane-wave PAW DFT in our DFT code. rev-vdW-DF2 made the structures and vibrations, from starts that learned potentials proposed, and r²SCAN+rVV10, optB88-vdW and RPBE are single points on those structures. optB88-vdW is close kin to rev-vdW-DF2, so their agreement shows little. RPBE has no dispersion, so it binds large fragments too weakly, to the slab and to each other. A star marks what is adsorbed. Energies are electronic, with no zero-point energy unless they say so. PET-MAD ran with D3 dispersion. The slab is Pt48Si48, with its lowest 48 atoms held, in a cell of 1.58 nm² by 22.5 Å, with a dipole correction. Its k-mesh is 2×2 shifted for structures and 2×2 shifted for energies, which are extrapolated from a Gaussian smearing of 0.2 eV. Each energy had a search for lower electronic states. rev-vdW-DF2's also tested for a magnet, and the other methods have spin only where it found one. Each layer is the lowest that was found with every copy whole and touching the slab, and with no atom of the slab over about 1.8 Å from its site. It has to repeat with the cell, so an order that doesn't fit is missed. Copies may not come within bonding distance, of about 1.25 single bonds, except by metal, Si or B atoms, or as bare P. Nothing here tests a layer against breaking up, or against a compound of the film.", "known_errors": ["Against 9 binding energies of H, O and small molecules on Ru, Rh and Ir, derived from measurements, the mean absolute error was 0.33 eV (29% of the mean size) in rev-vdW-DF2, 0.49 (43%) in r²SCAN+rVV10, 0.33 (29%) in optB88-vdW and 0.29 (25%) in RPBE. In rev-vdW-DF2, all of them were too strong. RPBE's error is mostly that of NH₃ and two alkanes, which it binds too weakly or not at all. In rev-vdW-DF2, 7 differences between them of over 0.2 eV (0.61 on average) were 25% off, and 100% had the right sign. So rev-vdW-DF2 missed our pass mark (0.2 eV and 25%, with differences under 50% off and 85% right in sign). Trends between faces are barely tested. No measured case had a halogen, a precursor or a large ligand, or was on Mo or a compound.", "Against the 7 densest layers seen in vacuum on Ru and Rh, the mean absolute error was 0.10 of a layer (17% of the mean size) in rev-vdW-DF2, 0.14 (23%) in r²SCAN+rVV10, 0.10 (17%) in optB88-vdW and 0.08 (14%) in RPBE. Ours end where one more molecule binds by under 30 kT, partly at assumed temperatures, and Cl's and Br's were 56% and 31% too dense in rev-vdW-DF2, though slow sticking may limit the measured ones. Against 2 measured falls of binding with coverage on Ru, the mean absolute error was 0.18 eV (41% of the mean size) in rev-vdW-DF2, 0.15 (34%) in r²SCAN+rVV10, 0.18 (40%) in optB88-vdW and 0.07 (16%) in RPBE. So rev-vdW-DF2 met our pass mark (20% in the layers, and 0.2 eV and 50% in the falls). No measured case was of a large ligand, or on Mo or a compound.", "For 42 random fragments and faces, a search twice as long from another seed differed by 0.010 eV a copy on average over 216 counts (4% of their mean change with coverage), and 0.24 at worst, where no atom of the slab had moved by over 0.8 Å. Where one had, it was 0.037 eV a copy on average over 69 counts (11% of their mean change with coverage), and 0.23 at worst.", "In 54 random cases with no spin in the narrower cells, VASP's r²SCAN+rVV10 gave the changes in a copy's mean energy with coverage within 0.011 eV of this program's on average (2.4% of their mean size), and 0.05 eV at worst."], "search": "At each count the learned potential PET-MAD began 64 to 128 relaxations, of ordered and random arrangements and of changes to the lowest. Another learned potential also ranked the lowest, with short anneals. DFT relaxed up to 4 of each count, and a lower one may exist.", "reaction": "½ N2(g) → N*", "how_to_read": "A further copy's energy is the mean for those added since the row before. Structures have z from the clean slab's highest atom. Only the last listed copy vibrates, with everything else still, and it needn't be a typical one.", "clean_face_in_rev-vdW-DF2": {"sides_Å": [[13.3, 0.0], [-5.96, 11.88]], "repeats_of_its_smallest_cell": 4, "work_function_eV": 5.07, "highest_atoms_Å": "Si 3.23 7.17 -1.88; Si -1.58 10.14 -1.88; Si 8.04 4.20 -1.88; Si -0.44 1.22 -1.88; Si 4.39 10.55 -1.88; Si 5.53 1.64 -1.88; Si 9.20 7.59 -1.88; Si 0.72 4.61 -1.88; Pt 5.21 8.37 -1.12; Pt 0.40 11.34 -1.12; Pt 10.02 5.40 -1.12; Pt 1.54 2.43 -1.12; Pt 10.53 0.98 -1.12; Pt 5.72 3.95 -1.12; Pt -3.91 9.89 -1.12; Pt 0.90 6.92 -1.12; Pt 7.83 1.90 -0.97; Pt 3.02 4.87 -0.96; Pt 6.69 10.82 -0.96; Pt -1.80 7.84 -0.97; Pt 2.43 9.34 -0.97; Pt 3.58 0.42 -0.97; Pt 7.24 6.37 -0.97; Pt -1.24 3.40 -0.97; Si 0.15 9.08 0.00; Si 1.30 0.17 0.00; Si 4.96 6.11 0.00; Si 9.77 3.14 0.00; Si 2.66 11.63 0.00; Si 3.81 2.72 0.00; Si 7.48 8.66 0.00; Si -1.00 5.69 -0.01"}, "layers": [{"copies": 1, "per_nm²": 0.6, "each_further_copy_eV": {"rev-vdW-DF2": 0.7, "r²SCAN+rVV10": 0.57, "optB88-vdW": 0.61, "RPBE": 0.95, "range": "0.38 eV, 54% of their mean size (0.13 eV without RPBE)", "signs": "agree"}, "in_rev-vdW-DF2": {"copies_by_their_bonds": {"N to 2 Si": 1}, "bonds_to_the_slab_Å": {"N–Si": "1.70"}, "mean_bader_charge_e": -1.92, "work_function_eV": 5.26, "largest_move_of_a_slab_atom_Å": 1.57, "the_last_copy's_wavenumbers_cm-1": "152 646 678", "structure_Å": "N 7.85 9.37 1.45"}}, {"copies": 4, "per_nm²": 2.5, "mean_of_all_copies_eV": {"rev-vdW-DF2": 0.59, "r²SCAN+rVV10": 0.47, "optB88-vdW": 0.48, "RPBE": 0.84}, "in_rev-vdW-DF2": {"copies_by_their_bonds": {"N to 2 Si": 3, "N to 1 Pt and 2 Si": 1}, "bonds_to_the_slab_Å": {"N–Pt": "2.26", "N–Si": "1.68 to 1.75"}, "to_the_nearest_other_copy_Å": "3.06 to 5.34", "mean_bader_charge_e": -1.9, "work_function_eV": 5.67, "largest_move_of_a_slab_atom_Å": 1.69, "the_last_copy_is_bonded": "N to 2 Si", "the_last_copy's_wavenumbers_cm-1": "139 623 715", "structure_Å": "N 0.73 0.81 0.82; N 7.60 9.72 1.34; N 4.66 3.69 1.40; N -0.54 8.34 1.35"}}, {"copies": 8, "per_nm²": 5.1, "mean_of_all_copies_eV": {"rev-vdW-DF2": 0.64, "r²SCAN+rVV10": 0.55, "optB88-vdW": 0.59, "RPBE": 0.96}, "in_rev-vdW-DF2": {"copies_by_their_bonds": {"N to 2 Si": 4, "N to 2 Pt and 1 Si": 3, "N to 1 Pt and 2 Si": 1}, "bonds_to_the_slab_Å": {"N–Pt": "2.09 to 2.22", "N–Si": "1.67 to 1.74"}, "to_the_nearest_other_copy_Å": "2.88 to 3.24", "mean_bader_charge_e": -1.7, "work_function_eV": 6.14, "largest_move_of_a_slab_atom_Å": 1.39, "the_last_copy_is_bonded": "N to 2 Pt and 1 Si", "the_last_copy's_wavenumbers_cm-1": "286 376 687", "structure_Å": "N 0.80 1.27 0.61; N 8.54 10.51 1.68; N 4.07 3.90 1.32; N -0.55 6.92 1.33; N 10.25 3.88 0.47; N 9.08 1.00 1.33; N 5.56 6.64 0.44; N 0.66 9.78 0.48"}}, {"copies": 9, "per_nm²": 5.7, "mean_of_all_copies_eV": {"rev-vdW-DF2": 0.44, "r²SCAN+rVV10": 0.34, "optB88-vdW": 0.34, "RPBE": 0.81}, "in_rev-vdW-DF2": {"copies_by_their_bonds": {"N to 1 Pt and 2 Si": 4, "N to 2 Si": 4, "N to 2 Pt and 1 Si": 1}, "bonds_to_the_slab_Å": {"N–Pt": "2.09 to 2.36", "N–Si": "1.65 to 1.77"}, "to_the_nearest_other_copy_Å": "2.77 to 3.24", "copies_under_a_slab_atom": 1, "mean_bader_charge_e": -1.84, "work_function_eV": 5.81, "largest_move_of_a_slab_atom_Å": 1.74, "the_last_copy_is_bonded": "N to 1 Pt and 2 Si", "the_last_copy's_wavenumbers_cm-1": "327 498 935", "structure_Å": "N 5.60 8.49 1.05; N -0.17 5.54 -0.38; N 0.64 1.76 0.44; N 8.30 0.64 1.28; N 9.96 3.35 0.68; N 1.39 9.66 1.29; N -0.92 7.74 1.20; N 7.22 11.16 1.40; N -4.84 8.82 0.60"}}, {"copies": 10, "per_nm²": 6.3, "mean_of_all_copies_eV": {"rev-vdW-DF2": 0.61, "r²SCAN+rVV10": 0.52, "optB88-vdW": 0.54, "RPBE": 0.97}, "in_rev-vdW-DF2": {"copies_by_their_bonds": {"N to 2 Si": 4, "N to 2 Pt and 1 Si": 3, "N to 1 Pt and 2 Si": 2, "N to 2 Pt and 2 Si": 1}, "bonds_to_the_slab_Å": {"N–Pt": "2.13 to 2.40", "N–Si": "1.67 to 1.81"}, "to_the_nearest_other_copy_Å": "2.80 to 3.23", "copies_under_a_slab_atom": 1, "mean_bader_charge_e": -1.74, "work_function_eV": 5.95, "largest_move_of_a_slab_atom_Å": 1.62, "the_last_copy_is_bonded": "N to 1 Pt and 2 Si", "the_last_copy's_wavenumbers_cm-1": "321 449 910", "structure_Å": "N 1.59 5.16 -0.29; N 0.58 9.55 0.37; N -0.25 6.75 1.42; N 9.04 0.77 1.38; N 10.39 3.57 0.52; N 5.73 8.18 1.08; N 4.10 3.28 0.42; N 7.25 10.81 1.53; N 2.27 0.84 1.38; N -4.67 8.55 0.63"}}, {"copies": 12, "per_nm²": 7.6, "mean_of_all_copies_eV": {"rev-vdW-DF2": 0.63, "r²SCAN+rVV10": 0.54, "optB88-vdW": 0.55, "RPBE": 1.01}, "in_rev-vdW-DF2": {"copies_by_their_bonds": {"N to 2 Pt and 1 Si": 5, "N to 2 Si": 4, "N to 1 Pt and 2 Si": 3}, "bonds_to_the_slab_Å": {"N–Pt": "1.99 to 2.29", "N–Si": "1.65 to 1.74"}, "to_the_nearest_other_copy_Å": "2.75 to 3.13", "copies_under_a_slab_atom": 2, "mean_bader_charge_e": -1.7, "work_function_eV": 6.11, "largest_move_of_a_slab_atom_Å": 1.63, "the_last_copy_is_bonded": "N to 2 Pt and 1 Si", "the_last_copy's_wavenumbers_cm-1": "280 403 676", "structure_Å": "N -2.34 4.55 1.21; N 0.50 0.65 0.63; N 0.73 9.64 0.46; N 7.76 9.95 1.98; N 3.17 7.78 -0.58; N 4.17 3.65 1.37; N 0.24 5.39 0.42; N 5.41 6.43 0.66; N -3.22 10.74 0.31; N 8.01 7.42 0.65; N -1.23 7.45 1.51; N 7.01 0.72 0.55"}}, {"copies": 13, "per_nm²": 8.2, "mean_of_all_copies_eV": {"rev-vdW-DF2": 0.42, "r²SCAN+rVV10": 0.32, "optB88-vdW": 0.33, "RPBE": 0.79}, "in_rev-vdW-DF2": {"copies_by_their_bonds": {"N to 2 Si": 6, "N to 1 Pt and 2 Si": 4, "N to 2 Pt and 1 Si": 3}, "bonds_to_the_slab_Å": {"N–Pt": "2.00 to 2.17", "N–Si": "1.64 to 1.76"}, "to_the_nearest_other_copy_Å": "2.73 to 3.19", "copies_under_a_slab_atom": 3, "mean_bader_charge_e": -1.79, "work_function_eV": 6.32, "largest_move_of_a_slab_atom_Å": 1.71, "the_last_copy_is_bonded": "N to 1 Pt and 2 Si", "the_last_copy's_wavenumbers_cm-1": "385 566 718", "structure_Å": "N -1.06 7.37 1.51; N 0.81 9.69 1.40; N 4.93 2.20 -0.40; N 3.62 3.92 1.38; N 5.74 6.07 0.63; N 0.12 5.40 -0.13; N 8.27 0.49 0.55; N 4.09 8.04 -0.65; N -2.03 4.49 1.55; N 3.25 0.89 1.31; N 8.62 10.63 1.85; N 0.55 1.15 0.47; N -5.35 7.93 0.90"}}], "denser_layers": "With 14 copies DFT's relaxations left no such layer: one of the slab's atoms left its site (6 starts). So the last row is where the search ended, and a real layer may saturate before or after it.", "unevenness": "In rev-vdW-DF2 these counts lie above patches of a thinner and a denser layer: 4 (0.69 eV a cell), 8 (1.77 eV a cell), 10 (1.88 eV a cell), 12 (2.54 eV a cell). Either the copies gather into islands, or the denser layer rebuilds the face, or the cell or the search missed a lower arrangement.", "lower_structures": ["In rev-vdW-DF2, with 4 in the cell, a start in which one of the slab's atoms left its site ended 0.15 eV a cell lower, so that layer is at best metastable.", "In rev-vdW-DF2, with 8 in the cell, a start in which one of the slab's atoms left its site ended 1.59 eV a cell lower, so that layer is at best metastable.", "In rev-vdW-DF2, with 9 in the cell, a start in which one of the slab's atoms left its site ended 0.96 eV a cell lower, so that layer is at best metastable.", "In rev-vdW-DF2, with 10 in the cell, a start in which one of the slab's atoms left its site ended 1.58 eV a cell lower, so that layer is at best metastable.", "In rev-vdW-DF2, with 12 in the cell, a start in which one of the slab's atoms left its site ended 1.91 eV a cell lower, so that layer is at best metastable.", "In rev-vdW-DF2, with 13 in the cell, a start in which one of the slab's atoms left its site ended 2.12 eV a cell lower, so that layer is at best metastable."], "doubts": ["Some of these results are doubtful; see the notes after them."], "notes_on_the_results": {"doubts": ["With 1, 4, 8, 9, 10, 12, 13 in the cell, atoms of the slab move by up to 1.7 Å, which the listed structures don't show. So those energies include a lifting of atoms or a rebuilding of the face, which wasn't searched for itself. They can lie several eV a cell above the lowest, so no further copy's energy is listed between such a row and the next."]}, "run_times": ["a search for a fragment's layers with the learned potential PET-MAD (112 atoms): 6,466 s on 16 vCPUs (AMD EPYC).", "anneals by molecular dynamics, and relaxations with a learned potential, and not DFT, 8 runs (97 to 110 atoms): 73 to 132 s each on one shared H100.", "relaxations with a learned potential, and not DFT, 8 runs (97 to 110 atoms): 1 to 3 s each on one shared H100.", "rev-vdW-DF2 relaxation of a slab in our DFT code, 29 runs (96 to 110 atoms): 43 to 671 s each on 16 vCPUs (AMD EPYC).", "rev-vdW-DF2 single point on a slab in our DFT code, with a search for lower electronic states, 9 runs (96 to 109 atoms): 43 to 422 s each on 16 vCPUs (AMD EPYC).", "r²SCAN+rVV10 single point on a slab in our DFT code, with a search for lower electronic states, 8 runs (96 to 109 atoms): 130 to 273 s each on 16 vCPUs (AMD EPYC).", "optB88-vdW single point on a slab in our DFT code, with a search for lower electronic states, 8 runs (96 to 109 atoms): 37 to 64 s each on 16 vCPUs (AMD EPYC).", "RPBE single point on a slab in our DFT code, with a search for lower electronic states, 8 runs (96 to 109 atoms): 36 to 74 s each on 16 vCPUs (AMD EPYC, Intel Xeon).", "rev-vdW-DF2 force constants of an adsorbate by finite differences in our DFT code, 7 runs (97 to 109 atoms): 140 to 242 s each on 16 vCPUs (AMD EPYC)."]}